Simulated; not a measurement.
{"formula": "In3Ga4Ge2", "space_group": "P-62m", "property": "plasma frequency and Fermi velocity", "method": {"name": "r²SCAN", "program": "The DFT code and BoltzTraP2 26.3.1", "known_error": "In our tests on 28 metals, its plasma frequencies missed the measured ones by 13% in the median and were mostly too high, most of all in the magnets Fe and FeSn, at 1.7 and 2.6 times the measured."}, "notes": ["BoltzTraP2 interpolated the bands from 592 irreducible k-points. The sums over the Fermi surface are at 300 K, without spin–orbit coupling. The plasma frequency is Drude's, unscreened. All electrons are taken to have one mean free path λ, which isn't calculated. Correlations that make electrons heavier are left out."], "values": {"plasma_frequency_eV": 6.3, "rms_fermi_velocity_1e5_m_per_s": 9.98, "resistivity_times_mean_free_path_1e-16_ohm_m2": 13.1, "lowest_plasma_frequency_eV": 6.12, "highest_plasma_frequency_eV": 6.66, "resistivity_times_mean_free_path_along_best_axis_1e-16_ohm_m2": 11.9, "resistivity_times_mean_free_path_along_worst_axis_1e-16_ohm_m2": 13.8}, "structure": {"cell": {"a": 7.175, "c": 4.29}, "sites": [["In", "3f", 0.4086, 0, 0], ["Ga", "1a", 0, 0, 0], ["Ga", "3g", 0.7451, 0, 0.5], ["Ge", "2d", "1/3", "2/3", 0.5]], "relaxed_in": "r²SCAN", "starting_structure": "a calculated one from the Alexandria database"}, "ground_state": {"method": "r²SCAN", "program": "dft", "energy_above_hull_meV_per_atom": 128, "magnetic_order": "none"}, "notes_on_the_results": {"notes": ["The plasma frequency is 6.12 eV in the ab plane and 6.66 along c, with a root mean square of 6.30. On their own k-mesh, these sums have 0.32 states per eV and atom at the Fermi level.", "The resistivity times λ is 13.8 × 10⁻¹⁶ Ω m² in the ab plane and 11.9 along c, with a harmonic mean of 13.1."]}, "run_times": {"this_property": ["r²SCAN single point with band energies, 2 runs (9 atoms, 324 k-points): 31 s (bands at 48 k-points) and 44 s (bands at 96 k-points) on 4 vCPUs (Intel Xeon).", "r²SCAN single point with band energies, 5 runs (9 atoms, 324 k-points): from 11 s (bands at 320 k-points) to 53 s (bands at 592 k-points) on 16 vCPUs, summing to 2.7 min.", "BoltzTraP2, band interpolation and Boltzmann transport, 4 runs (9 atoms): from 15 s (7 bands, 48 irreducible k-points) to 18 s (8 bands, 592 irreducible k-points) on 4 vCPUs (Intel Xeon), summing to 64 s.", "Together these used 52 vCPU-minutes."]}}